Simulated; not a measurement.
{"formula": "Ca2Ni4Ge3Sb", "space_group": "P-4m2", "property": "Bader charges", "method": {"name": "r²SCAN, with Bader's analysis of the density", "program": "our DFT code", "known_error": "In our tests on over 100 crystals, our DFT code's and VASP's mean charges of an element differed by 0.01 e in the median, and by about 0.3 e at most, in perchlorates, where our DFT code's match a calculation with all the electrons."}, "notes": ["Sites are numbered by element in the order of the structure's list, and are given only where an element's atoms differ by 0.05 e or more.", "A Bader charge is not an oxidation state: in a salt it's usually smaller, and in an alloy it also counts how the atoms share the space.", "Our own script averages the atoms' charges, and gives any maximum of the density on a bond between two like atoms of a non-metal or metalloid to those atoms.", "Electrons between the atoms, as in an electride, count as an atom's unless the density has a maximum there.", "The values leave out spin–orbit coupling."], "structure": {"cell": {"a": 4.18, "c": 9.737}, "sites": [["Ca", "2g", 0, 0.5, 0.2389], ["Ni", "1a", 0, 0, 0], ["Ni", "1b", 0.5, 0.5, 0], ["Ni", "2g", 0, 0.5, 0.6379], ["Ge", "1c", 0.5, 0.5, 0.5], ["Ge", "2g", 0, 0.5, 0.8818], ["Sb", "1d", 0, 0, 0.5]], "relaxed_in": "r²SCAN", "starting_structure": "a calculated one from the Alexandria database"}, "values": {"mean_charges_e": {"Ca": 1.41, "Ni": -0.41, "Ge": -0.35, "Sb": -0.12}, "charges_of_unlike_sites_e": {"Ni1": -0.33, "Ni2": -0.33, "Ni3": -0.5, "Ge1": -0.22, "Ge2": -0.41}, "mean_basin_volumes_Å3": {"Ca": 13.3, "Ni": 15.6, "Ge": 19.5, "Sb": 22.6}}, "ground_state": {"method": "r²SCAN", "program": "our DFT code", "energy_above_hull_meV_per_atom": 82, "magnetic_order": "none"}, "run_times": {"this_property": ["Our DFT code, r²SCAN single point with Bader charges (10 atoms, 576 k-points): 52 s on 4 vCPUs (AMD EPYC)."]}}